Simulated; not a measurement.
{"formula": "Gd2Si2O7", "space_group": "P-1", "property": "electronic permittivity and Born charges", "method": {"name": "HSE06 perturbation theory, with the ions held, on the structure from r²SCAN, in its magnetic order", "program": "dft", "known_error": "In our tests of HSE06 on 15 magnetic insulators, beside four in which it gave no value or didn't finish, the electronic permittivity was typically 6% from the measured one, and no crystal's mean error was much over 10%, except in two compounds of Eu, whose values were 20 and 51% too high."}, "notes": ["The indices and the reflectance, at normal incidence, hold well below the gap and above the vibrations, and the polarisability is by Clausius and Mossotti's relation. A single permittivity is a mean over directions, and the single index and the reflectance follow from the mean electronic permittivity. The principal indices are listed lowest first, and the birefringence is their spread.", "Tensors have x along a and y in the plane of a and b, and a Born tensor is that of the atom at its site's listed position, with a row for each direction of the field. An element's sites are numbered in the structure's order.", "The structure's stability wasn't tested in HSE06.", "The remaining notes are on the crystal's structure and ground state.", "The gap in r²SCAN is typically 20 to 30% too narrow, by our tests.", "r²SCAN can choose the wrong magnetic order, or give one to a crystal that really has none."], "caution": "The crystal's structure or ground state is in some doubt; see the notes after the results.", "structure": {"cell": {"a": 6.679, "b": 6.713, "c": 12.137, "alpha": 94.05, "beta": 90.74, "gamma": 91.53}, "sites": [["Gd", "2i", 0.0518, 0.3267, 0.1165], ["Gd", "2i", 0.118, 0.0873, 0.3598], ["Gd", "2i", 0.3317, 0.8254, 0.1068], ["Gd", "2i", 0.3659, 0.2313, 0.6312], ["Si", "2i", 0.1476, 0.6244, 0.3839], ["Si", "2i", 0.1528, 0.151, 0.8834], ["Si", "2i", 0.3754, 0.7308, 0.5955], ["Si", "2i", 0.4883, 0.67, 0.8248], ["O", "2i", 0.0007, 0.6667, 0.0819], ["O", "2i", 0.0025, 0.9904, 0.8149], ["O", "2i", 0.0328, 0.2322, 0.5721], ["O", "2i", 0.0773, 0.419, 0.3164], ["O", "2i", 0.2276, 0.91, 0.6215], ["O", "2i", 0.2329, 0.0869, 0.0016], ["O", "2i", 0.2894, 0.7759, 0.3157], ["O", "2i", 0.2888, 0.5757, 0.493], ["O", "2i", 0.3028, 0.7101, 0.9059], ["O", "2i", 0.3431, 0.2142, 0.8127], ["O", "2i", 0.3588, 0.4867, 0.1277], ["O", "2i", 0.3784, 0.1376, 0.2093], ["O", "2i", 0.3991, 0.5801, 0.6968], ["O", "2i", 0.4168, 0.173, 0.4453]], "relaxed_in": "r²SCAN", "starting_structure": "a measured one from the Crystallography Open Database"}, "values": {"electronic_permittivity": 3.25, "refractive_index": 1.8, "principal_refractive_indices": [1.787, 1.799, 1.823], "birefringence": 0.036, "reflectance_below_the_gap": 0.082, "electronic_polarisability_Å3_per_formula_unit": 13.9, "electronic_permittivity_tensor": [[3.28, 0.02, 0.06], [0.02, 3.25, 0.02], [0.06, 0.02, 3.23]], "born_charges_e": [{"site": "Gd1", "mean": 3.84, "tensor": [[3.91, 0.08, 0.3], [0.11, 3.98, 0.02], [0.19, -0.01, 3.64]]}, {"site": "Gd2", "mean": 3.87, "tensor": [[4.08, 0.12, 0.09], [0.13, 3.76, -0.02], [0.15, 0.02, 3.77]]}, {"site": "Gd3", "mean": 3.94, "tensor": [[3.71, -0.2, 0.31], [-0.19, 4.34, 0.02], [0.41, -0.07, 3.77]]}, {"site": "Gd4", "mean": 4.02, "tensor": [[3.95, 0.27, 0.24], [0.2, 3.8, -0.02], [0.12, 0.07, 4.3]]}, {"site": "Si1", "mean": 3.28, "tensor": [[3.16, -0.13, -0.03], [0.15, 3.58, 0.34], [0.15, 0.16, 3.1]]}, {"site": "Si2", "mean": 3.26, "tensor": [[3.52, 0.12, -0.12], [0.05, 2.9, 0.19], [-0.18, 0.1, 3.35]]}, {"site": "Si3", "mean": 3.34, "tensor": [[3.38, 0, 0.11], [-0.14, 3.26, -0.13], [0.02, 0, 3.38]]}, {"site": "Si4", "mean": 3.34, "tensor": [[3.6, -0.02, -0.16], [-0.06, 3.07, -0.12], [-0.1, 0, 3.35]]}, {"site": "O1", "mean": -2.11, "tensor": [[-2.02, 0.28, -0.11], [0.35, -2.44, -0.07], [-0.09, -0.08, -1.87]]}, {"site": "O2", "mean": -2.13, "tensor": [[-1.91, -0.37, -0.41], [-0.39, -2.18, -0.3], [-0.42, -0.23, -2.31]]}, {"site": "O3", "mean": -2.08, "tensor": [[-2.6, 0.31, 0.13], [0.21, -1.95, -0.1], [0.13, -0.09, -1.69]]}, {"site": "O4", "mean": -2.03, "tensor": [[-1.29, -0.09, -0.07], [-0.15, -2.76, -0.41], [-0.13, -0.43, -2.05]]}, {"site": "O5", "mean": -2.02, "tensor": [[-2.47, 0.19, 0.13], [0.16, -2.27, -0.11], [0.18, -0.19, -1.32]]}, {"site": "O6", "mean": -2.06, "tensor": [[-1.74, 0.41, -0.16], [0.42, -2.01, 0.27], [-0.12, 0.28, -2.44]]}, {"site": "O7", "mean": -2.08, "tensor": [[-2.28, -0.02, 0.13], [-0.06, -2.06, 0.2], [0.13, 0.32, -1.9]]}, {"site": "O8", "mean": -1.93, "tensor": [[-1.71, -0.07, -0.62], [-0.03, -1.67, -0.08], [-0.62, -0.13, -2.41]]}, {"site": "O9", "mean": -2.04, "tensor": [[-2.7, 0.03, 0.44], [0.04, -1.33, -0.21], [0.41, -0.19, -2.09]]}, {"site": "O10", "mean": -2.13, "tensor": [[-2.44, -0.21, 0.3], [-0.18, -1.31, 0.26], [0.3, 0.36, -2.64]]}, {"site": "O11", "mean": -2.09, "tensor": [[-2.28, 0.16, -0.25], [0.14, -2.68, 0.27], [-0.28, 0.23, -1.3]]}, {"site": "O12", "mean": -2.05, "tensor": [[-1.98, -0.37, 0.14], [-0.4, -2.37, 0], [0.08, -0.05, -1.81]]}, {"site": "O13", "mean": -2.01, "tensor": [[-1.34, -0.11, -0.42], [-0.02, -2.17, 0.01], [-0.35, 0, -2.52]]}, {"site": "O14", "mean": -2.12, "tensor": [[-2.54, -0.39, 0.02], [-0.36, -1.49, -0.02], [0.02, -0.08, -2.32]]}]}, "ground_state": {"method": "r²SCAN", "program": "dft", "energy_above_hull_meV_per_atom": 0, "magnetic_order": "ferrimagnetic", "kind_of_order_is_decided_in_this_method": false}, "notes_on_the_results": {"notes": ["The remaining notes are on the crystal's structure and ground state.", "The magnetic order is undecided, since the lowest states are too close to rank with confidence. Its opposed Gd moments are equal, as in an antiferromagnet, and it counts as ferrimagnetic only because no symmetry relates their sites."]}, "run_times": {"this_property": ["HSE06 single point (44 atoms, 9 k-points, spin-polarised): 56 s on 16 vCPUs (AMD EPYC).", "HSE06 DFPT permittivity and Born charges with their ground state (44 atoms, 9 k-points, spin-polarised): 21 min on 32 vCPUs (Intel Xeon).", "Together these used 11 vCPU-hours."]}}